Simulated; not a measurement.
{"formula": "Sc2Sb", "space_group": "P4/nmm", "property": "relaxed structure and formation energy", "method": {"name": "r²SCAN", "program": "dft", "known_error": "On compounds other than oxides and halides in our tests, it missed measured formation enthalpies by 0.06 eV per atom and volumes by 1.6% on average."}, "notes": ["A learned potential took the relaxation's first steps, and DFT finished it. No distortion of lower symmetry was looked for, except any that an order of spins or orbitals brings, so the crystal may be unstable against one.", "The values with spin–orbit coupling rest on a further run, with no atom moved and the spins started along c. All the others leave it out.", "The hull is built from a list of measured and predicted phases of these elements, in the same method. Most of those were relaxed by a learned potential and then loosely by DFT, which in a few left the potential's cell as it was.", "In our tests the cohesive energies of 22 transition metals missed by 0.4 eV per atom on average, and a compound carries its elements' errors in proportion.", "The states at the Fermi level are averaged over about 0.1 eV.", "A label such as Sc1 counts that element's sites, in the structure's order.", "Our list of phases has no other structure of this formula, so none was compared.", "r²SCAN can give a metal moments that are too large, or that the real one lacks, and can choose the wrong order."], "caution": "Some of these results are doubtful; see the notes after them.", "values": {"formation_energy_eV_per_atom": -0.899, "energy_above_hull_meV_per_atom": 0, "cohesive_energy_eV_per_atom": 4.43, "band_gap_eV": 0.0, "states_at_fermi_level_per_eV_per_atom": 0.62, "unenhanced_sommerfeld_coefficient_mJ_per_K2_per_mol_of_atoms": 1.47, "density_g_per_cm3": 5.04, "volume_Å3_per_atom": 23.24, "magnetic_order": "ferromagnetic", "kind_of_order_is_decided_in_this_method": false, "net_moment_μB_per_formula_unit": 0.41, "formation_energy_with_spin_orbit_eV_per_atom": -0.898, "band_gap_with_spin_orbit_eV": 0.0, "states_at_fermi_level_with_spin_orbit_per_eV_per_atom": 0.62, "dimensions_of_bonding": 3, "is_polar": false, "nearest_neighbours_Å": {"Sc–Sb": 2.94, "Sc–Sc": 2.98}, "neighbours": {"Sc1": "8 Sc (4 at 2.98 and 4 at 3.43 Å) and 4 Sb at 3.04 Å [cuboctahedron]", "Sc2": "5 Sb (1 at 2.94 and 4 at 3.03 Å) and 4 Sc at 3.43 Å", "Sb": "9 Sc (1 at 2.94, 4 at 3.03 and 4 at 3.04 Å)"}, "lowest_mixture_of_other_formulas": [{"formula": "Sc5Sb3", "space_group": "Pnma", "share_of_atoms": 0.533, "formation_energy_eV_per_atom": -0.973, "structure_is_from": "the Materials Project"}, {"formula": "Sc5Sb2", "space_group": "Cmcm", "share_of_atoms": 0.467, "formation_energy_eV_per_atom": -0.749, "structure_is_from": "Alexandria"}], "energy_above_that_mixture_meV_per_atom": -31}, "measured": ["Measured at an unlisted temperature: a = 4.211 Å and c = 7.814 Å (Nuss and Jansen, Zeitschrift für Kristallographie - New Crystal Structures 217, 19, 2002; COD 8100587). The relaxed volume is 0.6% larger. In the measured cell, the relaxed fractional coordinates put every atom within 0.01 Å of its measured place.", "Measured: volume 23.09 Å³/atom (293 K, diffraction)."], "structure": {"origin_choice": 2, "cell": {"a": 4.219, "c": 7.834}, "sites": [["Sc", "2a", 0.75, 0.25, 0], ["Sc", "2c", 0.25, 0.25, 0.3447], ["Sb", "2c", 0.25, 0.25, 0.72]], "relaxed_in": "r²SCAN", "before_relaxation": {"source": "a measured one from the Crystallography Open Database", "space_group": "P4/nmm", "origin_choice": 2, "cell": {"a": 4.211, "c": 7.814}, "sites": [["Sc", "2a", 0.75, 0.25, 0], ["Sc", "2c", 0.25, 0.25, 0.3452], ["Sb", "2c", 0.25, 0.25, 0.7195]]}}, "notes_on_the_results": {"notes": ["The formation energy is relative to hcp Sc (ferromagnetic in r²SCAN, unlike the real metal; the moments lower it by about 40 meV per atom) and rhombohedral Sb.", "The relaxed crystal is itself among the listed phases, one from the Materials Project, and the Materials Project or the COD lists a sample in its space group.", "The magnetic order is undecided, since the lowest states are too close to rank with confidence."]}, "run_times": {"relaxation_and_ground_state": ["r²SCAN single point, 10 runs: from 5 s (6 atoms, 384 k-points, light settings) to 56 s (6 atoms, 648 k-points, spin-polarised) on 4 vCPUs, summing to 5.3 min.", "r²SCAN single point, 6 runs (spin-polarised): from 8 s (12 atoms, 200 k-points, light settings) to 62 s (24 atoms, 96 k-points, light settings) on 16 vCPUs, summing to 2.5 min.", "r²SCAN relaxation (6 atoms, 294 k-points, spin-polarised, 5 steps): 50 s on 16 vCPUs (AMD EPYC).", "r²SCAN single point with band energies (6 atoms, 648 k-points, bands at 160 k-points, spin-polarised): 21 s on 16 vCPUs (Intel Xeon).", "r²SCAN single point with density of states (6 atoms, 128 k-points, 1,024-point k-mesh for the density of states, spin-polarised): 37 s on 4 vCPUs (Intel Xeon).", "r²SCAN+SOC single point with density of states (6 atoms, 128 k-points, 1,024-point k-mesh for the density of states): 68 s on 16 vCPUs (AMD EPYC).", "Together these used 1.7 vCPU-hours."]}}